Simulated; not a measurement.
{"formula": "LaPd4Ga2", "space_group": "P4_2/mnm", "property": "plasma frequency and Fermi velocity", "method": {"name": "r²SCAN", "program": "The DFT code and BoltzTraP2 26.3.1", "known_error": "In our tests on 28 metals, its plasma frequencies missed the measured ones by 13% in the median and were mostly too high, most of all in the magnets Fe and FeSn, at 1.7 and 2.6 times the measured."}, "notes": ["BoltzTraP2 interpolated the bands from 567 irreducible k-points. The sums over the Fermi surface are at 300 K, without spin–orbit coupling. The plasma frequency is Drude's, unscreened. All electrons are taken to have one mean free path λ, which isn't calculated. Correlations that make electrons heavier are left out."], "values": {"plasma_frequency_eV": 3.91, "rms_fermi_velocity_1e5_m_per_s": 5.2, "resistivity_times_mean_free_path_1e-16_ohm_m2": 17.5, "lowest_plasma_frequency_eV": 3.22, "highest_plasma_frequency_eV": 5.02, "resistivity_times_mean_free_path_along_best_axis_1e-16_ohm_m2": 11.0, "resistivity_times_mean_free_path_along_worst_axis_1e-16_ohm_m2": 25.0}, "structure": {"cell": {"a": 7.902, "c": 3.975}, "sites": [["La", "2a", 0, 0, 0], ["Pd", "8i", 0.1666, 0.5812, 0], ["Ga", "4f", 0.277, 0.277, 0]], "relaxed_in": "r²SCAN", "starting_structure": "a calculated one from the Alexandria database"}, "ground_state": {"method": "r²SCAN", "program": "dft", "energy_above_hull_meV_per_atom": 51, "magnetic_order": "none"}, "notes_on_the_results": {"notes": ["The plasma frequency is 3.22 eV in the ab plane and 5.02 along c, with a root mean square of 3.91. On their own k-mesh, these sums have 0.38 states per eV and atom at the Fermi level.", "The resistivity times λ is 25.0 × 10⁻¹⁶ Ω m² in the ab plane and 11.0 along c, with a harmonic mean of 17.5."]}, "run_times": {"this_property": ["r²SCAN single point with band energies (14 atoms, 180 k-points, bands at 42 k-points): 44 s on 4 vCPUs (Intel Xeon).", "r²SCAN single point with band energies, 6 runs (14 atoms, 180 k-points): from 11 s (bands at 225 k-points) to 40 s (bands at 320 k-points) on 16 vCPUs, summing to 2.4 min.", "BoltzTraP2, band interpolation and Boltzmann transport, 4 runs (14 atoms): from 5 s (7 bands, 42 irreducible k-points) to 8 s (8 bands, 96 irreducible k-points) on 4 vCPUs (Intel Xeon), summing to 25 s.", "Together these used 42 vCPU-minutes."]}}